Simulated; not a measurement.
{"formula": "Tl2PdAs2Se6", "space_group": "P-3", "property": "orbital make-up of the electronic states", "method": {"name": "r²SCAN+rVV10, with Löwdin's projections of the states", "program": "our DFT code", "known_error": "In our tests on 61 crystals, our DFT code and VASP agreed within 0.05 eV on a centre and 1 point on a share nine times in ten, but another choice of orbitals often changes a share by 10 to 60% of itself, and typically moves a centre by 0.1 eV, or by 0.3 for an early metal's d and 0.7 for a metal's p."}, "notes": ["Our DFT code projects the states on free atoms' orbitals, made orthogonal by Löwdin's method, and our own script averages over energy, so counts and shares are approximate.", "A shell's centre is the mean energy of the middle 80% of its filled states, over all its element's atoms, and its marks are the means around their 10% and 90% points. Its count includes its share of the bonds, so a formally empty shell has one too.", "Energies are from the valence-band top, and states are counted down to −12 eV, or −17 for Tl 6s, Tl 6p, As 4s, As 4p and Se 4p. A shell may have gaps between its marks, so its centre is a mean and needn't be a level. Weight in a distant band can pull a mark far out, and the centre too.", "The shares of the highest filled and the lowest empty state are means over any states that are degenerate with them. Those within 0.3 eV can differ, since a flatter band nearby can outweigh that state.", "The rest of the states lies in shells that aren't named, such as most elements' outer s, or in no orbital, as between the atoms. Most metals' empty p shells aren't projected on, so their neighbours' counts and shares take in part of that weight.", "These states are calculated without spin–orbit coupling, which would split Se 4p and Tl 6p.", "The remaining notes are on the crystal's structure and ground state.", "Without spin–orbit coupling, a narrow gap in r²SCAN+rVV10 of a compound of Sb, Te, Hg or Tl can be too wide as well as too narrow."], "structure": {"cell": {"a": 6.808, "c": 7.134}, "sites": [["Tl", "2d", "1/3", "2/3", 0.3925], ["Pd", "1a", 0, 0, 0], ["As", "2d", "1/3", "2/3", 0.9449], ["Se", "6g", 0.1038, 0.3218, 0.7739]], "relaxed_in": "r²SCAN+rVV10", "starting_structure": "a calculated one, made by putting other elements into a structure from the Materials Project or the Crystallography Open Database and relaxing it with the learned potential PET-OMat"}, "values": {"filled_shells": {"Tl 6s": {"electrons_per_atom": 1.9, "centre_eV": -4.71, "lower_mark_eV": -6.2, "upper_mark_eV": -1.1}, "Tl 6p": {"electrons_per_atom": 1.0, "centre_eV": null, "lower_mark_eV": null, "upper_mark_eV": -1.2}, "Pd 4d": {"electrons_per_atom": 8.7, "centre_eV": -4.01, "lower_mark_eV": -5.3, "upper_mark_eV": -2.2}, "As 4s": {"electrons_per_atom": 1.7, "centre_eV": -10.92, "lower_mark_eV": -14.9, "upper_mark_eV": -4.3}, "As 4p": {"electrons_per_atom": 2.9, "centre_eV": null, "lower_mark_eV": null, "upper_mark_eV": -1.5}, "Se 4p": {"electrons_per_atom": 4.3, "centre_eV": -2.76, "lower_mark_eV": -6.0, "upper_mark_eV": -0.7}}, "shares_within_0.3_eV_of_the_valence_band_top_percent": {"Se 4p": 86, "Tl 6s": 6, "Pd 4d": 2, "As 4p": 2, "As 4s": 2, "Tl 6p": 1, "the rest": 2}, "shares_within_0.3_eV_of_the_conduction_band_bottom_percent": {"Se 4p": 53, "Pd 4d": 22, "Tl 6p": 9, "Tl 6s": 4, "As 4p": 2, "As 4s": 2, "the rest": 8}, "shares_of_the_highest_filled_state_percent": {"Se 4p": 86, "Tl 6s": 6, "Pd 4d": 2, "As 4s": 2, "As 4p": 1, "the rest": 2}, "shares_of_the_lowest_empty_state_percent": {"Se 4p": 48, "Pd 4d": 22, "Tl 6p": 12, "Tl 6s": 5, "As 4s": 3, "As 4p": 1, "the rest": 8}}, "ground_state": {"method": "r²SCAN+rVV10", "program": "our DFT code", "energy_above_hull_meV_per_atom": 19, "magnetic_order": "none"}, "notes_on_the_results": {"notes": ["Part of Tl 6p lies far down, among the s bands, which pull its lower mark down to −14.0 eV, and can pull its centre too, which comes out at −4.56 eV, so neither is given as a value.", "Part of As 4p lies far down, among the s bands, which pull its lower mark down to −11.1 eV, and can pull its centre too, which comes out at −4.35 eV, so neither is given as a value."]}, "run_times": {"this_property": ["Our DFT code, r²SCAN+rVV10 single point with density of states (11 atoms, 100 k-points, 800-point k-mesh for the density of states): 24 s on 16 vCPUs (Intel Xeon)."]}}